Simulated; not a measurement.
{"formula": "TaSi2", "space_group": "P6_422", "property": "relaxed structure and ground state", "method": {"name": "vdW-DF2", "program": "VASP 6.6.1", "in_general": "The crystal is relaxed with density functional theory in VASP, a plane-wave PAW code, using vdW-DF2, a nonlocal van der Waals functional, with spin. DFT starts from a learned potential's guess (PET-MAD or PET-OMat) where that lies near the starting structure, and from the starting structure too where the guess goes far. A few collinear magnetic orders are tried wherever a moment survives, and the relaxation keeps the starting symmetry unless such an order lowers it. All this is at 0 K, for perfectly ordered crystals, without zero-point energy, spin–orbit coupling or a Hubbard U. VASP gives the energies, forces and stresses, and our own optimiser moves the atoms and the cell, with the stress corrected for the finite cutoff."}, "values": {"volume_Å3_per_atom": 15.54, "density_g_per_cm3": 8.44, "formation_energy_eV_per_atom": -0.051, "band_gap_eV": 0.0, "magnetic_order": "none"}, "structure": {"cell": {"a": 4.921, "c": 6.672}, "sites": [["Ta", "3c", 0.5, 0, 0], ["Si", "6i", 0.1584, 0.3168, 0]], "relaxed_in": "vdW-DF2", "starting_structure": "a measured one from the Crystallography Open Database", "before_relaxation": {"space_group": "P6_422", "cell": {"a": 4.784, "c": 6.57}, "sites": [["Ta", "3c", 0.5, 0, 0], ["Si", "6i", 0.159, 0.318, 0]]}}, "measured": ["Measured at an unlisted temperature: a = 4.784 Å and c = 6.570 Å (Materials Research Society Symposia Proceedings 646 N4.3.1, 2001; COD 1532207). The relaxed volume is 7.5% larger. In the measured cell, the relaxed fractional coordinates put every atom within 0.01 Å of its measured place."], "notes_on_the_results": {"notes": ["Relaxed TaSi₂: space group P6_422, 9 atoms in the primitive cell, 15.54 Å³ per atom, 8.44 g/cm³", "Neighbours: Ta has 10 Si (4 at 2.66, 4 at 2.81 and 2 at 2.91 Å) and 4 Ta at 3.32 Å. Si has 5 Si (2 at 2.60, 1 at 2.70 and 2 at 2.91 Å) and 5 Ta (2 at 2.66, 2 at 2.81 and 1 at 2.91 Å).", "Formation energy: −0.051 eV per atom, from bcc Ta (space group Im-3m) and Si (space group Fd-3m).", "Magnetism: no moments. No lower state came from starting with parallel spins.", "Band gap (vdW-DF2): none, so it is a metal. The density of states at the Fermi level, averaged over about 0.1 eV, is 0.40 per eV per atom."]}, "run_times": {"this_calculation": ["VASP, vdW-DF2 single point, 4 runs (9 atoms): from 25 s (245 k-points, light settings) to 61 s (384 k-points) on 16 vCPUs, summing to 2.5 min.", "The learned potential PET-OMat, finite-difference Hessian to precondition DFT's relaxation, 2 runs (9 atoms): 10 s each on 4 vCPUs (AMD EPYC).", "VASP, vdW-DF2 relaxation, 2 runs (9 atoms): 93 s (180 k-points, 4 steps) and 1.9 min (384 k-points, 3 steps) on 16 vCPUs (AMD EPYC).", "VASP, vdW-DF2 single point with band energies (9 atoms, 384 k-points, bands at 100 k-points): 47 s on 16 vCPUs (AMD EPYC).", "Together these used 1.8 vCPU-hours."]}}